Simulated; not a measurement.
{"formula": "As2Te3O11", "space_group": "P-1", "property": "dielectric response", "method": {"name": "r²SCAN perturbation theory for the field, and r²SCAN+rVV10 finite displacements for the vibrations, at 0 K", "program": "dft", "known_error": "In our tests against measurements, in r²SCAN, electronic permittivities of main-group and closed-shell compounds were typically 4% too high (65 crystals), and static ones under 20 were 4% off (85, mostly measured at room temperature)."}, "notes": ["The indices and the reflectance, at normal incidence, hold well below the gap and above the vibrations, and the polarisability is by Clausius and Mossotti's relation. A single permittivity is a mean over directions, and the single index and the reflectance follow from the mean electronic permittivity. The principal indices are listed lowest first, and the birefringence is their spread.", "Tensors have x along a and y in the plane of a and b, and a Born tensor is that of the atom at its site's listed position, with a row for each direction of the field. An element's sites are numbered in the structure's order.", "The listed frequencies are harmonic, at Γ and transverse, with each degenerate set given once. Stability away from Γ wasn't calculated.", "The values leave out spin–orbit coupling.", "The remaining notes are on the crystal's structure and ground state.", "The gap in r²SCAN+rVV10 is typically 20 to 30% too narrow, by our tests."], "structure": {"cell": {"a": 6.539, "b": 7.63, "c": 10.301, "alpha": 68.09, "beta": 82.15, "gamma": 77}, "sites": [["As", "2i", 0.1869, 0.096, 0.1122], ["As", "2i", 0.3082, 0.3871, 0.3912], ["Te", "2i", 0.1843, 0.7559, 0.5182], ["Te", "2i", 0.2721, 0.6022, 0.8474], ["Te", "2i", 0.2888, 0.0445, 0.7941], ["O", "2i", 0.0308, 0.9323, 0.1516], ["O", "2i", 0.0543, 0.3113, 0.1167], ["O", "2i", 0.153, 0.2222, 0.4419], ["O", "2i", 0.1684, 0.5978, 0.4031], ["O", "2i", 0.2059, 0.5322, 0.6834], ["O", "2i", 0.2416, 0.8473, 0.6893], ["O", "2i", 0.2996, 0.1491, 0.9454], ["O", "2i", 0.3298, 0.7923, 0.9303], ["O", "2i", 0.3756, 0.9963, 0.2284], ["O", "2i", 0.4086, 0.4332, 0.2249], ["O", "2i", 0.4952, 0.2972, 0.5115]], "relaxed_in": "r²SCAN+rVV10", "starting_structure": "a calculated one from the Materials Project"}, "values": {"static_permittivity": 16.6, "electronic_permittivity": 3.97, "ionic_permittivity": 12.7, "refractive_index": 1.99, "principal_refractive_indices": [1.772, 2.064, 2.121], "birefringence": 0.35, "reflectance_below_the_gap": 0.11, "electronic_polarisability_Å3_per_formula_unit": 27.5, "static_permittivity_tensor": [[21.2, 2.4, 1.2], [2.4, 15.7, 9.5], [1.2, 9.5, 13.0]], "electronic_permittivity_tensor": [[4.44, -0.03, -0.12], [-0.03, 3.82, 0.58], [-0.12, 0.58, 3.64]], "born_charges_e": [{"site": "As1", "mean": 3.97, "tensor": [[4.52, -0.26, 0.9], [-0.64, 3.33, 0.95], [-0.49, 0.33, 4.05]]}, {"site": "As2", "mean": 3.99, "tensor": [[4.55, 0.83, -0.47], [-0.6, 4.15, 0.44], [-0.58, 0.91, 3.27]]}, {"site": "Te1", "mean": 4.97, "tensor": [[6.33, -0.6, 0.03], [0.62, 4.05, 1.98], [0.39, 1.14, 4.54]]}, {"site": "Te2", "mean": 4.37, "tensor": [[5.01, -0.32, -0.47], [-0.88, 4.3, 1.0], [-1.12, 1.1, 3.8]]}, {"site": "Te3", "mean": 5.02, "tensor": [[6.46, 0.11, -0.77], [0.71, 5.01, 1.07], [0.27, 1.92, 3.61]]}, {"site": "O1", "mean": -1.96, "tensor": [[-3.64, -0.63, 0.7], [0.05, -1.07, -0.12], [0.56, 0.05, -1.17]]}, {"site": "O2", "mean": -1.98, "tensor": [[-2.54, 1.37, 0.19], [1.07, -2.22, -0.13], [0.91, -0.58, -1.17]]}, {"site": "O3", "mean": -2.17, "tensor": [[-4.03, -0.92, 0.92], [-0.38, -1.4, 0.14], [0.25, 0.07, -1.09]]}, {"site": "O4", "mean": -2.15, "tensor": [[-1.24, 0.15, -0.05], [0.1, -3.74, -1.03], [-0.05, -1.59, -1.46]]}, {"site": "O5", "mean": -1.78, "tensor": [[-1.26, -0.13, -0.5], [-0.34, -1.52, -0.73], [-0.43, -0.1, -2.56]]}, {"site": "O6", "mean": -2.15, "tensor": [[-1.25, -0.57, -0.49], [-0.78, -2.8, -1.1], [-0.68, -1.17, -2.39]]}, {"site": "O7", "mean": -2.21, "tensor": [[-1.2, -0.11, 0.2], [-0.04, -2.16, -1.89], [0.2, -1.07, -3.28]]}, {"site": "O8", "mean": -1.76, "tensor": [[-1.34, -0.6, -0.05], [-0.51, -2.79, 0.09], [-0.27, -0.58, -1.15]]}, {"site": "O9", "mean": -2.19, "tensor": [[-4.13, 0.77, -0.93], [0.18, -0.91, 0.04], [-0.2, 0.08, -1.51]]}, {"site": "O10", "mean": -1.95, "tensor": [[-2.51, 0.31, 1.44], [0.89, -1.16, -0.84], [1.05, -0.44, -2.18]]}, {"site": "O11", "mean": -2.04, "tensor": [[-3.72, 0.6, -0.66], [0.55, -1.07, 0.12], [0.19, -0.06, -1.32]]}], "infrared_active_frequencies_cm-1": [55, 68, 84, 98, 132, 136, 153, 154, 162, 174, 174, 193, 209, 212, 222, 242, 247, 253, 263, 292, 294, 327, 345, 347, 377, 389, 403, 409, 442, 443, 463, 489, 499, 528, 618, 645, 675, 730, 744, 748, 812, 832, 835, 848, 863], "permittivity_that_each_adds": [0.13, 0.38, 0.02, 1.86, 1.27, 0.1, 0.04, 1.41, 0.09, 0.08, 0.09, 1.63, 0.11, 0.38, 0.01, 0.09, 0.12, 0.02, 1.54, 0.73, 0.06, 0.34, 0.74, 0.07, 0.02, 0.02, 0.13, 0.01, 0.1, 0.05, 0.03, 0.0, 0.07, 0.01, 0.01, 0.1, 0.03, 0.25, 0.07, 0.35, 0.0, 0.04, 0.08, 0.01, 0.01], "other_optical_frequencies_cm-1": [60, 63, 73, 78, 95, 111, 123, 128, 138, 149, 156, 164, 173, 178, 191, 201, 205, 208, 252, 253, 268, 281, 295, 301, 341, 355, 370, 375, 400, 413, 427, 437, 452, 486, 489, 496, 525, 616, 652, 679, 730, 744, 758, 772, 788, 843, 852, 864], "highest_polar_longitudinal_frequency_cm-1": 893}, "ground_state": {"method": "r²SCAN+rVV10", "program": "dft", "energy_above_hull_meV_per_atom": 0, "magnetic_order": "none"}, "notes_on_the_results": {"notes": ["Light that passes straight through the layers has indices of 2.063 and 2.120, which differ by 0.057.", "For a field straight across the layers the static permittivity is 4.72. Of the 12.7 that the ions add to the mean permittivity, 1.86 comes from the vibration at 98 cm⁻¹ (kinetic energy 51% Te, 31% O and 17% As), 1.63 from that at 193 cm⁻¹ (55% O, 27% Te and 19% As) and 1.54 from that at 263 cm⁻¹ (82% O and 15% As). The lowest vibration that adds 0.1 or more is at 55 cm⁻¹ (40% Te, 32% O and 28% As), and adds 0.13. The polar vibrations' mean frequency, weighted by what each adds and taken over inverse squares, is 149 cm⁻¹.", "The lowest optical vibration's kinetic energy is 40% Te, 32% O and 28% As, and the highest one's 86% O and 12% As.", "The structure's symmetry forbids piezoelectricity."]}, "run_times": {"this_property": ["r²SCAN+rVV10 finite-difference Γ-point phonons with their ground state (32 atoms, 24 k-points): 11 min on 16 vCPUs (AMD EPYC).", "r²SCAN DFPT permittivity and Born charges with their ground state (32 atoms, 24 k-points, further k-points of its own for the field's response): 39 s on 16 vCPUs (AMD EPYC).", "Together these used 3.1 vCPU-hours."]}}